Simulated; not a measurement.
{"formula": "ZnP", "space_group": "P-1", "property": "electric field gradients and quadrupole couplings", "method": {"name": "r²SCAN", "program": "dft", "known_error": "These runs use's own PAW data, which differ from the ground state's."}, "notes": ["The gradients are for atoms at rest. Vzz is the tensor's principal value of largest size. A coupling is the size of eQVzz/h, for the isotope's tabulated quadrupole moment Q (Stone, IAEA, INDC(NDS)-0833, 2021)."], "caution": "Some of these results are doubtful; see the notes after them.", "values": {"sites": {"Zn": {"Vzz_1e21_V_per_m2": 11.9, "asymmetry": 0.26, "Vzz_axis": "at 84° to its shortest bond (to P)", "isotope": "67Zn", "quadrupole_coupling_size_MHz": 35.1, "highest_NQR_line_MHz": 10.4}, "P": {"Vzz_1e21_V_per_m2": 9.13, "asymmetry": 0.24}}}, "structure": {"cell": {"a": 4.02, "b": 4.031, "c": 5.526, "alpha": 90.75, "beta": 107.4, "gamma": 119.54}, "sites": [["Zn", "2i", 0.0659, 0.2327, 0.2115], ["P", "2i", 0.449, 0.9145, 0.292]], "relaxed_in": "r²SCAN", "starting_structure": "a calculated one from the Alexandria database"}, "ground_state": {"method": "r²SCAN", "program": "dft", "energy_above_hull_meV_per_atom": 79, "magnetic_order": "none"}, "notes_on_the_results": {"notes": ["At P, a coarser mesh of k-points may change the gradient by up to a quarter, or by 0.04 × 10²¹ V/m² where it is small.", "The remaining notes are on the crystal's structure and ground state.", "Another structure of this formula, one built by analogy in space group Pbca, lies 37 meV per atom below the crystal.", "The ground state's bands, in r²SCAN, touch or overlap only slightly, and that functional can close a real gap."]}, "run_times": {"this_property": ["r²SCAN single point with electric field gradients (4 atoms, 14,280 k-points): 1.8 min on 16 vCPUs (Intel Xeon).", "r²SCAN single point with electric field gradients on a coarser k-mesh as a check (4 atoms, 5,200 k-points): 80 s on 4 vCPUs (Intel Xeon).", "Together these used 35 vCPU-minutes."]}}